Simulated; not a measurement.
{"formula": "BaRu3Ge6", "space_group": "Cmcm", "property": "relaxed structure and formation energy", "method": {"name": "r²SCAN", "program": "dft", "known_error": "On alloys and other crystals with few anions or none in our tests, it missed measured formation enthalpies by 0.05 eV per atom and volumes by 1.5% on average. Its competing phases and elements may have used any of our builds. Put on one zero, their energies agreed within 0.13 meV per atom in nine of ten, but about one magnetic run in fifty ended in another state."}, "notes": ["A learned potential took the relaxation's first steps, and DFT finished it. No distortion of lower symmetry was looked for, except any that an order of spins or orbitals brings, so the crystal may be unstable against one.", "The hull is built from a list of measured and predicted phases of these elements, in the same method. Most of those were relaxed by a learned potential and then loosely by DFT, which in a few left the potential's cell as it was.", "In our tests the cohesive energies of 22 transition metals missed by 0.4 eV per atom on average, and a compound carries its elements' errors in proportion.", "The states at the Fermi level are averaged over about 0.1 eV.", "A label such as Ru1 counts that element's sites, in the structure's order.", "The formation energy is relative to bcc Ba, hcp Ru and diamond Ge.", "Our list of phases has no other structure of this formula, so none was compared."], "structure": {"cell": {"a": 7.54, "b": 24.705, "c": 4.25}, "sites": [["Ba", "4c", 0, 0.0906, 0.25], ["Ru", "4c", 0, 0.5388, 0.25], ["Ru", "8g", 0.1948, 0.7136, 0.25], ["Ge", "4c", 0, 0.2526, 0.25], ["Ge", "4c", 0, 0.6353, 0.25], ["Ge", "8g", 0.1796, 0.8184, 0.25], ["Ge", "8g", 0.1831, 0.4526, 0.25]], "relaxed_in": "r²SCAN", "before_relaxation": {"source": "a guess, made by putting other elements into another crystal's structure, and relaxing or resizing it with learned potentials", "space_group": "Cmcm", "cell": {"a": 7.544, "b": 24.633, "c": 4.219}, "sites": [["Ba", "4c", 0, 0.0875, 0.25], ["Ru", "4c", 0, 0.5389, 0.25], ["Ru", "8g", 0.1963, 0.7133, 0.25], ["Ge", "4c", 0, 0.2531, 0.25], ["Ge", "4c", 0, 0.6358, 0.25], ["Ge", "8g", 0.1764, 0.8191, 0.25], ["Ge", "8g", 0.184, 0.4527, 0.25]]}}, "values": {"formation_energy_eV_per_atom": -0.336, "energy_above_hull_meV_per_atom": 84, "cohesive_energy_eV_per_atom": 4.76, "band_gap_eV": 0.0, "states_at_fermi_level_per_eV_per_atom": 0.35, "unenhanced_sommerfeld_coefficient_mJ_per_K2_per_mol_of_atoms": 0.82, "density_g_per_cm3": 7.35, "volume_Å3_per_atom": 19.79, "magnetic_order": "none", "dimensions_of_bonding": 3, "is_polar": false, "nearest_neighbours_Å": {"Ru–Ge": 2.38, "Ba–Ge": 3.37}, "neighbours": {"Ba": "13 Ge (8 at 3.37 to 3.38 and 5 at 3.93 to 4.16 Å) and 4 Ru (2 at 3.81 and 2 at 3.98 Å)", "Ru1": "7 Ge (1 at 2.38 and 6 at 2.54 Å) and 2 Ru at 2.86 Å", "Ru2": "7 Ge at 2.43 to 2.72 Å and 3 Ru (2 at 2.91 and 1 at 2.94 Å)", "Ge1": "6 Ru (2 at 2.49 and 4 at 2.72 Å) and 2 Ge at 2.91 Å", "Ge2": "3 Ru (1 at 2.38 and 2 at 2.43 Å)", "Ge3": "3 Ru (2 at 2.46 and 1 at 2.59 Å), 2 Ge at 2.71 and 2.91 Å and 2 Ba at 3.38 Å [2 more Ge at 3.07 Å]", "Ge4": "3 Ru at 2.54 Å, 1 Ge at 2.76 Å and 3 Ba (2 at 3.37 and 1 at 4.16 Å) [5 more Ge at 3.16 to 3.47 Å]"}, "lowest_mixture_of_other_formulas": [{"formula": "Ru2Ge3", "space_group": "Pbcn", "share_of_atoms": 0.667, "formation_energy_eV_per_atom": -0.326, "structure_is_from": "the Materials Project"}, {"formula": "BaGe2", "space_group": "Pnma", "share_of_atoms": 0.25, "formation_energy_eV_per_atom": -0.631, "structure_is_from": "the Materials Project"}, {"formula": "BaRu2Ge2", "space_group": "Fddd", "share_of_atoms": 0.083, "formation_energy_eV_per_atom": -0.538, "structure_is_from": "the Materials Project"}], "energy_above_that_mixture_meV_per_atom": 84}, "notes_on_the_results": {"notes": ["The relaxed crystal is itself among the listed phases, one built by analogy with a form of BaRu₃Sn₆.", "No lower state came from starting with parallel or opposed spins. The first, coarse run had moments, which died in the relaxation."]}, "run_times": {"relaxation_and_ground_state": ["The learned potential PET-MAD, first guess at the structure, which DFT may not use (20 atoms): 16 s on 4 vCPUs (AMD EPYC).", "r²SCAN single point, 2 runs (20 atoms): 28 s (96 k-points, light settings) and 34 s (24 k-points, spin-polarised) on 4 vCPUs (Intel Xeon).", "r²SCAN single point, 10 runs: from 14 s (20 atoms, 96 k-points, spin-polarised, light settings) to 2.5 min (40 atoms, 72 k-points, spin-polarised, light settings) on 16 vCPUs, summing to 7.2 min.", "r²SCAN relaxation, 2 runs (20 atoms, 112 k-points, spin-polarised, 6 steps): 54 to 68 s each on 16 vCPUs (Intel Xeon).", "r²SCAN single point with band energies (20 atoms, 112 k-points, bands at 117 k-points): 20 s on 16 vCPUs (AMD EPYC).", "Together these used 2.7 vCPU-hours."]}}